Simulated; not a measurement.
{"formula": "Cu2PtSn", "space_group": "Pmmn", "property": "electric field gradients and quadrupole couplings", "method": {"name": "r²SCAN", "program": "dft", "known_error": "These runs use's own PAW data, which differ from the ground state's."}, "notes": ["The gradients are for atoms at rest. Vzz is the tensor's principal value of largest size. A coupling is the size of eQVzz/h, for the isotope's tabulated quadrupole moment Q (Stone, IAEA, INDC(NDS)-0833, 2021).", "Spin–orbit coupling is left out, which can move the gradients at and beside Pt and Sn. In our tests it moved some heavy elements' by next to nothing, and Bi's in Bi₂Se₃ by over half.", "We haven't compared a gradient at Pt with measurement, so the known error doesn't cover it."], "caution": "Some of these results are doubtful; see the notes after them.", "values": {"sites": {"Cu": {"Vzz_1e21_V_per_m2": 2.12, "asymmetry": 0.95, "isotope": "63Cu", "quadrupole_coupling_size_MHz": 11.3, "highest_NQR_line_MHz": 6.45}, "Pt": {"Vzz_1e21_V_per_m2": -7.22, "asymmetry": 0.57, "Vzz_axis": "along c"}, "Sn": {"Vzz_1e21_V_per_m2": 5.0, "asymmetry": 0.52}}}, "structure": {"origin_choice": 2, "cell": {"a": 4.409, "b": 5.509, "c": 4.887}, "sites": [["Cu", "4e", 0.25, 0.0018, 0.1453], ["Pt", "2a", 0.25, 0.25, 0.6694], ["Sn", "2b", 0.25, 0.75, 0.6593]], "relaxed_in": "r²SCAN", "starting_structure": "a calculated one from the Open Quantum Materials Database"}, "ground_state": {"method": "r²SCAN", "program": "dft", "energy_above_hull_meV_per_atom": 117, "magnetic_order": "none"}, "notes_on_the_results": {"notes": ["By Löwdin's projections in the DFT code, Pt's d orbitals hold 9.20 electrons, and dxy + dx²−y² − (dxz + dyz)/2 − dz² is −0.06, with z along the axis of Vzz. These counts move charge from anions to cations, so they compare only between sites with like neighbours, and to about 0.03 electron. A positive imbalance makes Vzz more positive, but uneven p orbitals, which aren't counted, often outweigh it.", "The gradient at Pt is what is left of large parts that cancel.", "At Cu and Sn, a coarser mesh of k-points may change the gradient by up to a quarter, or by 0.04 × 10²¹ V/m² where it is small.", "Where the asymmetry is near 1, Vzz's sign and axis say little."]}, "run_times": {"this_property": ["r²SCAN single point with electric field gradients (8 atoms, 3,388 k-points): 2.1 min on 4 vCPUs (Intel Xeon).", "r²SCAN single point with electric field gradients on a coarser k-mesh as a check (8 atoms, 1,440 k-points): 57 s on 4 vCPUs (Intel Xeon).", "r²SCAN single point (8 atoms, 756 k-points): 76 s on 4 vCPUs (Intel Xeon).", "Together these used 17 vCPU-minutes."]}}